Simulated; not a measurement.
{"formula": "C4H10O3S", "space_group": "P2_1/c", "property": "orbital make-up of the electronic states", "method": {"name": "r²SCAN+rVV10, with Löwdin's projections of the states", "program": "our DFT code", "known_error": "In our tests on 61 crystals, our DFT code and VASP agreed within 0.05 eV on a centre and 1 point on a share nine times in ten, but another choice of orbitals often changes a share by 10 to 60% of itself, and typically moves a centre by 0.1 eV, or by 0.3 for an early metal's d and 0.7 for a metal's p."}, "notes": ["Our DFT code projects the states on free atoms' orbitals, made orthogonal by Löwdin's method, and our own script averages over energy, so counts and shares are approximate.", "A shell's centre is the mean energy of the middle 80% of its filled states, over all its element's atoms, and its marks are the means around their 10% and 90% points. Its count includes its share of the bonds, so a formally empty shell has one too.", "What a shell has below the lowest energy that is counted, as in the 2s bands of N, O and F, is left out, so its count can be short.", "Energies are from the valence-band top, and states are counted down to −12 eV. A shell may have gaps between its marks, so its centre is a mean and needn't be a level. Weight in a distant band can pull a mark far out, and the centre too.", "The shares of the highest filled and the lowest empty state are means over any states that are degenerate with them. Those within 0.3 eV can differ, since a flatter band nearby can outweigh that state.", "The rest of the states lies in shells that aren't named, such as most elements' outer s, or in no orbital, as between the atoms.", "The remaining notes are on the crystal's structure and ground state.", "In a crystal of molecules, the gap in r²SCAN+rVV10 was typically 35 to 45% narrower than by G₀W₀ in our tests."], "structure": {"cell": {"a": 10.969, "b": 4.669, "c": 14.166, "beta": 123.43}, "sites": [["C", "4e", 0.0124, 0.22, 0.1353], ["C", "4e", 0.1407, 0.6945, 0.9019], ["C", "4e", 0.4285, 0.6704, 0.0608], ["C", "4e", 0.4346, 0.246, 0.8279], ["H", "4e", 0.0387, 0.1946, 0.5764], ["H", "4e", 0.0881, 0.1821, 0.7184], ["H", "4e", 0.1005, 0.6409, 0.6311], ["H", "4e", 0.1544, 0.4624, 0.9119], ["H", "4e", 0.1674, 0.7288, 0.3424], ["H", "4e", 0.3451, 0.1153, 0.3139], ["H", "4e", 0.3441, 0.6182, 0.2548], ["H", "4e", 0.4061, 0.0585, 0.5588], ["H", "4e", 0.4366, 0.7296, -0.0102], ["H", "4e", 0.448, 0.2156, 0.2576], ["O", "4e", 0.0218, 0.5829, 0.6404], ["O", "4e", 0.2381, 0.7348, 0.1192], ["O", "4e", 0.4036, 0.5462, 0.3327], ["S", "4e", 0.2706, 0.6393, 0.5359]], "relaxed_in": "r²SCAN+rVV10", "starting_structure": "a measured one from the Crystallography Open Database"}, "values": {"filled_shells": {"C 2p": {"electrons_per_atom": 2.9, "centre_eV": -5.1, "lower_mark_eV": -8.3, "upper_mark_eV": -2.0}, "H 1s": {"electrons_per_atom": 0.6, "centre_eV": -5.43, "lower_mark_eV": -9.8, "upper_mark_eV": -1.5}, "O 2p": {"electrons_per_atom": 4.8, "centre_eV": -3.21, "lower_mark_eV": -7.7, "upper_mark_eV": -0.5}, "S 3p": {"electrons_per_atom": 2.8, "centre_eV": -4.33, "lower_mark_eV": -8.0, "upper_mark_eV": -0.2}}, "shares_within_0.3_eV_of_the_valence_band_top_percent": {"O 2p": 54, "S 3p": 21, "C 2p": 10, "H 1s": 8, "the rest": 7}, "shares_within_0.3_eV_of_the_conduction_band_bottom_percent": {"S 3p": 36, "H 1s": 15, "O 2p": 10, "C 2p": 8, "the rest": 32}, "shares_of_the_highest_filled_state_percent": {"O 2p": 50, "S 3p": 24, "C 2p": 12, "H 1s": 6, "the rest": 8}, "shares_of_the_lowest_empty_state_percent": {"S 3p": 36, "H 1s": 16, "O 2p": 8, "C 2p": 8, "the rest": 33}}, "ground_state": {"method": "r²SCAN+rVV10", "program": "our DFT code", "energy_above_hull_meV_per_atom": 179, "magnetic_order": "none"}, "run_times": {"this_property": ["Our DFT code, r²SCAN+rVV10 single point with density of states (72 atoms, 54 k-points, 360-point k-mesh for the density of states): 3.3 min on 16 vCPUs (Intel Xeon)."]}}